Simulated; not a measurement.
{"formula": "Tm2S3", "space_group": "P2_1/m", "property": "relaxed structure and formation energy", "method": {"name": "r²SCAN", "program": "our DFT code", "known_error": "On compounds of trivalent lanthanides with 4f in the core in our tests, it missed measured volumes by 1.5% and five formation enthalpies by 0.1 eV per atom on average. Its competing phases and elements may have used any of our builds. Put on one zero, their energies agreed within 0.13 meV per atom in nine of ten, but about one magnetic run in fifty ended in another state."}, "notes": ["A learned potential took the relaxation's first steps, and DFT finished it. No distortion of lower symmetry was looked for, except any that an order of spins or orbitals brings, so the crystal may be unstable against one.", "The hull is built from a list of measured and predicted phases of these elements, in the same method. Most of those were relaxed by a learned potential and then loosely by DFT, which in a few left the potential's cell as it was.", "A label such as Tm1 counts that element's sites, in the structure's order.", "The formation energy is relative to hcp Tm (taken without spin, though weak 5d moments would lower that metal by about 25 meV per atom in r²SCAN with 4f frozen) and orthorhombic S₈.", "The relaxed crystal is itself among the listed phases, one from the Materials Project.", "Tm is calculated as trivalent, with its 4f electrons held in the core, so their moment and levels are left out. Its PAW file is pslibrary's, regenerated with an added f projector that was set by agreement with VASP.", "Holding 4f in the core leaves false steps in formation energy from one lanthanide to the next. The energy above the hull mostly cancels these steps. A frozen 4f shell overstates the lanthanides' contraction. In our r²SCAN tests against measured cells, insulators' volumes were typically 2% too large with Pr or Nd and 1 to 2% too small with Dy to Tm, against 0.5% too large with Y, La or Lu. Tm's empty 4f level may really lie below the conduction band, and narrow the gap.", "The gap in r²SCAN is typically 20 to 30% too narrow, by our tests."], "values": {"formation_energy_eV_per_atom": -2.394, "energy_above_hull_meV_per_atom": 13, "band_gap_eV": 1.81, "gap_is_direct": true, "least_direct_gap_eV": 1.81, "density_g_per_cm3": 6.34, "volume_Å3_per_atom": 22.75, "magnetic_order_without_4f_moments": "none", "dimensions_of_bonding": 3, "is_polar": false, "nearest_neighbours_Å": {"Tm–S": 2.59}, "neighbours": {"Tm1 and Tm3": "6 S at 2.64 to 2.81 Å [TmS₆ octahedron, angles 77 to 108°]", "Tm2, Tm4 and Tm6": "7 S at 2.65 to 2.94 Å", "Tm5": "6 S at 2.59 to 2.78 Å [TmS₆ octahedron, angles 84 to 98°]", "S1, S2 and S3": "4 Tm at 2.61 to 2.90 Å", "S4 and S6": "4 Tm at 2.59 to 2.74 Å", "S5 and S7": "5 Tm at 2.70 to 2.90 Å", "S8": "4 Tm (2 at 2.65, 1 at 2.71 and 1 at 2.94 Å)", "S9": "5 Tm (1 at 2.74, 2 at 2.77 and 2 at 2.82 Å)"}, "shortest_distances_of_other_pairs_Å": {"Tm–Tm": 3.73}, "lowest_mixture_of_other_formulas": [{"formula": "Tm15S22", "space_group": "C2/m", "share_of_atoms": 0.911, "formation_energy_eV_per_atom": -2.387, "structure_is_from": "the Materials Project"}, {"formula": "Tm10S19", "space_group": "P4_2/n", "share_of_atoms": 0.089, "formation_energy_eV_per_atom": -2.046, "structure_is_from": "the Materials Project"}], "energy_above_that_mixture_meV_per_atom": -37}, "measured": ["Measured on Tm2S3 (cubic): band gap 2.43 eV.", "Measured on Tm2S3 (phase not stated): density 6.27 g/cm³ (pycnometry).", "Measured on Tm2S3 (novel type): density 6.06 g/cm³ (after shock compression).", "Measured on Tm2S3 (R-3c): volume 24.11 Å³/atom (diffraction)."], "structure": {"cell": {"a": 10.024, "b": 3.952, "c": 17.429, "beta": 98.64}, "sites": [["Tm", "2e", 0.0128, 0.25, 0.1002], ["Tm", "2e", 0.3112, 0.25, 0.4796], ["Tm", "2e", 0.3124, 0.25, 0.7792], ["Tm", "2e", 0.3759, 0.25, 0.0703], ["Tm", "2e", 0.6699, 0.25, 0.7181], ["Tm", "2e", 0.9516, 0.25, 0.3853], ["S", "2e", 0.1332, 0.25, 0.9693], ["S", "2e", 0.1815, 0.25, 0.319], ["S", "2e", 0.2308, 0.25, 0.6275], ["S", "2e", 0.4475, 0.25, 0.9246], ["S", "2e", 0.4927, 0.25, 0.2323], ["S", "2e", 0.5483, 0.25, 0.576], ["S", "2e", 0.7901, 0.25, 0.8676], ["S", "2e", 0.8624, 0.25, 0.217], ["S", "2e", 0.8843, 0.25, 0.532]], "relaxed_in": "r²SCAN", "before_relaxation": {"source": "a calculated one from the Materials Project", "space_group": "P2_1/m", "cell": {"a": 10.021, "b": 3.952, "c": 17.417, "beta": 98.64}, "sites": [["Tm", "2e", 0.0129, 0.25, 0.1003], ["Tm", "2e", 0.3113, 0.25, 0.4792], ["Tm", "2e", 0.3125, 0.25, 0.779], ["Tm", "2e", 0.3761, 0.25, 0.0701], ["Tm", "2e", 0.6705, 0.25, 0.7183], ["Tm", "2e", 0.9508, 0.25, 0.3854], ["S", "2e", 0.1328, 0.25, 0.969], ["S", "2e", 0.1806, 0.25, 0.3184], ["S", "2e", 0.2315, 0.25, 0.6273], ["S", "2e", 0.4473, 0.25, 0.9245], ["S", "2e", 0.4926, 0.25, 0.2322], ["S", "2e", 0.5485, 0.25, 0.576], ["S", "2e", 0.7897, 0.25, 0.8679], ["S", "2e", 0.8621, 0.25, 0.2172], ["S", "2e", 0.8844, 0.25, 0.5323]]}}, "notes_on_the_results": {"notes": ["Through its 6 to 7 S, each Tm shares a face with 0 to 1 Tm, edges with 4 to 8 Tm, and corners with 4 to 9 Tm.", "The crystal lies 13 meV per atom above another structure of this formula, a measured one (COD 1537163) in space group Ia-3. That structure has a formation energy of −2.407 eV per atom and 24.3 Å³ per atom, and is listed with 40 atoms in its primitive cell. On its own mesh of k-points, that structure's gap is 2.6 eV in r²SCAN.", "No moments survive from a start with parallel spins.", "The band gap is direct, at Γ."]}, "run_times": {"relaxation_and_ground_state": ["The learned potential PET-OMat, first guess at the structure, which DFT may not use (30 atoms): 9 s on 4 vCPUs (AMD EPYC).", "Our DFT code, r²SCAN single point, 2 runs (30 atoms): 15 s (16 k-points, spin-polarised) and 19 s (60 k-points) on 16 vCPUs (AMD EPYC).", "Our DFT code, r²SCAN relaxation (30 atoms, 16 k-points, 6 steps): 13 s on 16 vCPUs (AMD EPYC).", "Our DFT code, r²SCAN single point with band energies, 2 runs (30 atoms, 16 k-points): 8 s (bands at 5 k-points) and 20 s (bands at 52 k-points) on 16 vCPUs (AMD EPYC).", "Together these used 21 vCPU-minutes."]}}